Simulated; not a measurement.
{"conductor": "Al3Sc (L12)", "boundary": "Σ5 (310)[001] symmetric tilt boundary", "disorientation_deg": 36.9, "guest": "Sc in place of Al", "series": ["The resistance that guests add to the Σ5 (310)[001] symmetric tilt boundary of Al3Sc (L12)", "The resistance that Sc adds to conductors' grain boundaries"], "method": "Landauer transmission at zero bias between two semi-infinite perfect crystals, from plane-wave PAW DFT in our DFT code, in r²SCAN, PBEsol and LAK (the meta-GGA of Lebeda, Aschebrock and Kümmel), all on one structure. The junction's potential comes from a slab of 156 atoms, with about 15 Å or more of each crystal, k-points that span 38 Å or more, a Gaussian smearing of 0.1 eV and no search for lower electronic states. Each crystal's potential comes from a bulk run of its own. The plane waves fade out smoothly around 330 eV in r²SCAN, 300 eV in PBEsol and 570 eV in LAK. The conductance per area, G, is averaged over the electrons' energies at 300 K, with the atoms at rest, and is summed over 673 inequivalent k-points in r²SCAN, which the program refined. With G₁ and G₂ the perfect crystals' ballistic conductances, the specific resistance is 1/G − (1/G₁ + 1/G₂)/2, a formula that takes the arriving electrons' directions to be randomised. 1 fΩ m² is 10⁻¹⁵ Ω m². Those sizes and methods are of the cell with 1.89 guests per nm². The clean boundary has the same cutoffs, in its own repeat.", "structure_found_by": "The clean boundary is flat, ordered and at 0 K. 14,203 trials on interatomic potentials, ranked by the learned potential PET-MAD, proposed its forms, at the crystal's own composition. r²SCAN relaxed the best in a periodic bicrystal, whose boundaries are about 15 Å apart, and this is the lowest that ended soundly, or the simplest that ties with it. It was then set between two perfect crystals at r²SCAN's lattice, which were held at the offset of that bicrystal's grains, and r²SCAN relaxed the 21 Å between them again, in a slab with about 7 Å or more of each. At 0.95 guests per nm², a learned potential proposed the guest's sites, r²SCAN relaxed 9 of them, and the lowest sound one was taken. Each denser cell starts from that site in a smaller repeat, with no new search, so it needn't be the lowest form at its coverage, and whether it would form wasn't calculated. Every cell was relaxed as a bicrystal with guests at one of its two boundaries, whose grains could part and slide, and then between perfect crystals as the clean one was. The guests are an ordered array, and not a random one. The dilute guest had no moment over 0.1 μB, so no cell has spin.", "tests": "On 15 ordered grain boundaries in 11 conductors, 25 Å of each crystal in the slab changed the resistance by at most 0.5%. Relaxing a region about 10 Å thicker around each of those boundaries changed its resistance by at most 2%. As a second code, SIESTA with TBtrans repeated 200 of our smaller ordered boundaries in PBEsol, on the same structures and by the same formula. Of those, 95 had a guest, and 183 were drawn at random. It gave no result on 2 more. Our DFT code's whole resistance differed from SIESTA's by a median 1.3%, and by at most 20%. In seven null tests, in which the guest was the host's own atom in a shaken supercell, the resistance came within 1.5% of the clean boundary's, and our margin for a real change is twice that. Without the refined run, what the guests add in the main method moved by a median 0.2% of the clean boundary's resistance, and by at most 3%, in 51 cells of 19 cases. A null test at copper's coherent twin was then 3.6% off, so without that run the margin is 7% at a boundary that reflects under a tenth.", "lab_check": "We found no usable measurement of what a known amount of an impurity adds to a boundary's resistance. On elemental metals' clean boundaries this method missed its lab check, as in earlier studies, since real polycrystals resisted up to several times as much.", "the_dilute_site": {"about": "In r²SCAN, PBEsol and RPBE, on r²SCAN's structures, scaled to each method's lattice, at a fixed length and at 0 K. A negative energy favours the boundary over the guest's lowest such site in the bulk. In 20 tests, twice the area moved such an energy by about 0.04 eV on average (3 to 6% of the mean size), and by 0.2 eV at most. The lab check above isn't of these energies.", "sort": "in place of Al", "distance_from_the_boundary's_plane_A": 0.91, "segregation_energy_eV": {"r²SCAN": -1.28, "PBEsol": -1.27, "RPBE": -1.14}}, "by_coverage": [{"guests_per_nm2": 0.95, "guests'_spacing_along_their_rows_and_between_those_A": [8.2, 12.9], "doubts": ["Some of these results are doubtful; see the notes after them."], "results": {"r²SCAN": {"specific_resistance_fOhm_m2": 1.92, "conductance_per_fOhm_m2": 0.2742, "perfect_crystal's_ballistic_conductance_per_fOhm_m2": 0.579, "percent_of_channels_reflected": 52.6, "program's_estimate_of_the_k_sum's_error_in_the_conductance_percent": 0.7}, "PBEsol": {"specific_resistance_fOhm_m2": 1.88, "conductance_per_fOhm_m2": 0.2776, "perfect_crystal's_ballistic_conductance_per_fOhm_m2": 0.581, "percent_of_channels_reflected": 52.2, "program's_estimate_of_the_k_sum's_error_in_the_conductance_percent": 0.8}, "LAK": {"specific_resistance_fOhm_m2": 1.93, "conductance_per_fOhm_m2": 0.2731, "perfect_crystal's_ballistic_conductance_per_fOhm_m2": 0.577, "percent_of_channels_reflected": 52.7, "program's_estimate_of_the_k_sum's_error_in_the_conductance_percent": 0.7}}, "clean_boundary's_specific_resistance_fOhm_m2": {"r²SCAN": 1.79, "PBEsol": 1.76, "LAK": 1.81}, "added_resistance_fOhm_m2": {"r²SCAN": 0.13, "PBEsol": 0.12, "LAK": 0.12}, "added_as_percent_of_the_clean": {"r²SCAN": 7, "PBEsol": 7, "LAK": 7}, "agreement": "All 3 methods with a value have it raise the resistance, by 7%.", "in_r²SCAN": {"guest's_neighbours_within_1.25_times_its_shortest_bonds_A": {"Al": [2.72, 2.74, 2.76, 2.76, 2.77, 2.77, 2.84, 2.84], "Sc": [3.14, 3.14]}, "widening_over_the_clean_boundary_A": 0.05, "grains'_slide_from_the_start_A": 0.02, "largest_change_in_a_distance_under_3.5_A_from_the_start_A": 0.02, "guest's_Bader_charge_e": "left out, as the program doubted its basins"}, "notes_on_the_results": {"doubts": ["In r²SCAN and PBEsol and LAK this cell or the clean one lacks the second, refined self-consistent run, so their difference is less sure."]}}, {"guests_per_nm2": 1.89, "guests'_spacing_along_their_rows_and_between_those_A": [4.1, 12.9], "doubts": ["Some of these results are doubtful; see the notes after them."], "results": {"r²SCAN": {"specific_resistance_fOhm_m2": 1.98, "conductance_per_fOhm_m2": 0.2696, "perfect_crystal's_ballistic_conductance_per_fOhm_m2": 0.578, "percent_of_channels_reflected": 53.4, "program's_estimate_of_the_k_sum's_error_in_the_conductance_percent": 0.6}, "PBEsol": {"specific_resistance_fOhm_m2": 1.93, "conductance_per_fOhm_m2": 0.2738, "perfect_crystal's_ballistic_conductance_per_fOhm_m2": 0.581, "percent_of_channels_reflected": 52.9, "program's_estimate_of_the_k_sum's_error_in_the_conductance_percent": 0.6}, "LAK": {"specific_resistance_fOhm_m2": 1.98, "conductance_per_fOhm_m2": 0.2692, "perfect_crystal's_ballistic_conductance_per_fOhm_m2": 0.577, "percent_of_channels_reflected": 53.3, "program's_estimate_of_the_k_sum's_error_in_the_conductance_percent": 0.6}}, "clean_boundary's_specific_resistance_fOhm_m2": {"r²SCAN": 1.79, "PBEsol": 1.76, "LAK": 1.81}, "added_resistance_fOhm_m2": {"r²SCAN": 0.19, "PBEsol": 0.17, "LAK": 0.17}, "added_as_percent_of_the_clean": {"r²SCAN": 11, "PBEsol": 10, "LAK": 9}, "agreement": "All 3 methods with a value have it raise the resistance, by 9% to 11%.", "in_r²SCAN": {"guest's_neighbours_within_1.25_times_its_shortest_bonds_A": {"Al": [2.75, 2.76, 2.77, 2.77, 2.78, 2.79, 2.85, 2.85], "Sc": [3.16, 3.16]}, "widening_over_the_clean_boundary_A": 0.09, "grains'_slide_from_the_start_A": 0.05, "largest_change_in_a_distance_under_3.5_A_from_the_start_A": 0.1, "guest's_Bader_charge_e": "left out, as the program doubted its basins"}, "notes_on_the_results": {"doubts": ["In r²SCAN and PBEsol and LAK this cell or the clean one lacks the second, refined self-consistent run, so their difference is less sure."]}}], "the_boundary": {"about": "In r²SCAN, for the clean boundary in the periodic bicrystal. A bond joins unlike atoms within 3.61 Å. An atom is disturbed if its neighbours lie, as a root mean square, over a tenth of the shortest bond from their places in either grain.", "lattice_constants_A": [4.087, 4.087, 4.087], "energy_J_m2": 0.948, "excess_volume_A3_per_A2": 0.36, "repeat's_area_A2": 52.8, "the_boundary's_plane_is": "no mirror or glide plane", "disturbed_atoms_per_nm2": 36.0, "net_bonds_missing_per_nm2": 7.6, "shortest_distances_A": {"bicrystal": {"Al–Al": 2.54, "Al–Sc": 2.85, "Sc–Sc": 3.39}, "bulk": {"Al–Al": 2.89, "Al–Sc": 2.89, "Sc–Sc": 4.09}}}, "structure_at_1.89_guests_per_nm2": {"guest's_place_among_the_atoms_between_counted_from_0": 33, "repeat_in_the_plane_A": [[4.0866, 0.0, 0.0], [0.0, 12.923, 0.0]], "lower_crystal": {"fills_the_heights_below_A": 4.197, "vectors_A": [[4.0866, 0.0, 0.0], [0.0, 12.923, 0.0], [0.0, -3.8769, 1.2923]], "atoms_A": [["Sc", 3.065, 3.497, 4.521], ["Al", 5.109, 1.559, 5.167], ["Al", 5.109, 4.143, 6.459], ["Al", 3.065, 2.205, 7.105]]}, "atoms_between_A": [["Al", 3.065, 9.96, 4.523], ["Sc", 3.065, 3.502, 4.528], ["Al", 1.022, 8.02, 5.173], ["Al", 1.022, 1.564, 5.176], ["Al", 3.065, 6.082, 5.823], ["Sc", 3.065, 12.554, 5.82], ["Al", 1.022, 4.152, 6.474], ["Al", 1.022, 10.61, 6.455], ["Al", 3.065, 2.216, 7.114], ["Sc", 3.065, 8.664, 7.119], ["Al", 1.022, 6.726, 7.755], ["Al", 1.022, 0.284, 7.753], ["Al", 3.065, 11.264, 8.386], ["Sc", 3.065, 4.791, 8.426], ["Al", 1.022, 9.302, 9.037], ["Al", 1.022, 2.859, 9.081], ["Sc", 3.065, 0.919, 9.692], ["Al", 3.065, 7.362, 9.738], ["Al", 1.022, 11.918, 10.342], ["Al", 1.022, 5.487, 10.37], ["Sc", 3.065, 9.96, 10.889], ["Al", 3.065, 3.46, 11.04], ["Al", 1.022, 1.54, 11.694], ["Al", 1.022, 8.064, 11.738], ["Sc", 3.065, 6.06, 12.379], ["Al", 3.065, 12.465, 12.403], ["Al", 1.022, 4.094, 12.716], ["Al", 1.022, 10.642, 12.775], ["Sc", 3.065, 2.315, 13.82], ["Al", 1.022, 0.281, 14.087], ["Sc", 3.065, 8.887, 14.089], ["Al", 1.022, 6.809, 14.233], ["Al", 1.022, 4.242, 15.27], ["Sc", 1.022, 10.826, 15.525], ["Al", 3.065, 6.241, 15.819], ["Al", 3.065, 12.764, 15.936], ["Al", 1.022, 8.216, 16.512], ["Sc", 1.022, 1.698, 16.593], ["Al", 3.065, 3.655, 17.063], ["Al", 3.065, 10.051, 17.227], ["Sc", 1.022, 5.6, 17.834], ["Al", 1.022, 12.091, 17.965], ["Al", 3.065, 7.532, 18.488], ["Al", 3.065, 1.092, 18.531], ["Al", 1.022, 3.032, 19.131], ["Sc", 1.022, 9.468, 19.158], ["Al", 3.065, 4.965, 19.773], ["Al", 3.065, 11.431, 19.834], ["Al", 1.022, 6.895, 20.443], ["Sc", 1.022, 0.457, 20.487], ["Al", 3.065, 2.386, 21.1], ["Al", 3.065, 8.828, 21.103], ["Sc", 1.022, 4.316, 21.731], ["Al", 1.022, 10.778, 21.766], ["Al", 3.065, 12.717, 22.414], ["Al", 3.065, 6.249, 22.383], ["Al", 1.022, 1.737, 23.052], ["Sc", 1.022, 8.189, 23.05], ["Al", 3.065, 3.673, 23.69], ["Al", 3.065, 10.127, 23.702], ["Al", 1.022, 5.598, 24.334], ["Sc", 1.022, 12.068, 24.351], ["Al", 3.065, 7.534, 24.987], ["Al", 3.065, 1.082, 24.991]], "upper_crystal": {"fills_the_heights_above_A": 25.319, "vectors_A": [[-4.0866, 0.0, 0.0], [0.0, -12.923, 0.0], [0.0, 3.8769, 1.2923]], "atoms_A": [["Sc", 1.022, 9.476, 19.181], ["Al", -1.021, 11.415, 19.827], ["Al", -1.021, 8.83, 21.119], ["Al", 1.022, 10.769, 21.765]]}}, "run_times": ["r²SCAN relaxation between two leads, in our DFT code (108 atoms): 12 s on one H200.", "r²SCAN relaxation of a bicrystal and its third vector, in our DFT code, 4 runs (88 to 176 atoms): 22 to 100 s each on 32 vCPUs (AMD EPYC, Intel Xeon).", "r²SCAN relaxation between two leads, in our DFT code, 2 runs (108 to 216 atoms): 224 to 379 s each on 32 vCPUs (AMD EPYC 9755, Intel Xeon).", "r²SCAN transmission in our DFT code, 2 runs (156 to 312 atoms): 108 to 205 s each on one H100.", "PBEsol transmission in our DFT code, 2 runs (156 to 312 atoms): 97 to 186 s each on one H100.", "LAK transmission in our DFT code, 3 runs (156 to 312 atoms): 126 to 405 s each on one H100.", "r²SCAN transmission in our DFT code (156 atoms): 1,113 s on 32 vCPUs (AMD EPYC 9755).", "PBEsol transmission in our DFT code (156 atoms): 1,074 s on 32 vCPUs (AMD EPYC 9755)."]}